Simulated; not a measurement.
{"material": "amorphous Ge₃₃S₃₁Te₂₉Se₇", "family": "infrared chalcogenide glasses", "design": {"base": "Ge", "second": "S", "second_percent": 31, "third": "Se", "third_percent": 7, "fourth": "Te", "fourth_percent": 29}, "nominal_atomic_percent": {"Ge": 33.0, "S": 31.0, "Se": 7.0, "Te": 29.0}, "method": "One cell of this glass, which learned potentials quenched from the melt and DFT then relaxed. One cell's values scatter about the glass's. The melts were cooled under a load, which was chosen to bring six trial glasses near their measured densities. So fast a quench leaves more disorder than a real glass has, and the composition may really crystallise or unmix. VASP then calculated the cells in r²SCAN+rVV10 at one k-point, without spin. A cell counts as relaxed if no force is over 0.15 eV/Å. A learned potential proposes how the ions follow a strain or a field, and directions in which it slides are pinned. That can leave one cell's modulus a fifth too high. The moduli are Voigt's averages, an upper bound. Neighbours are counted within 0.4 Å of the sum of their covalent radii but not across four-membered rings, and their means are over the atoms. The mean bond length averages each kind of bond's median. The formation energy is from the elements' crystals and molecules, whose runs had their own cutoff and k-meshes, with no correction. The electrons' responses are plain r²SCAN's. The spectrum is of independent electrons on a finer mesh, with the empty bands raised by HSE06's shift. Tauc's line is fitted where α is 100,000 to 400,000 per cm. The index is at 1550 nm, from that spectrum alone. The index leaves out the defects' absorption, below the Tauc gap or under 0.25 eV in r²SCAN. A nearly gapless cell's index can be a fifth from the others'.", "check_against_measurements": {"summary": "Against measurements on chalcogenide films and glasses, this method's mean error, and its root-mean-square error in a change, were: density 3% low and 4% (32 cases, and 1 with no value); Young's modulus 14% low and 20% (32 cases); index 7% high and 11% (18 cases); dielectric constant κ 4% high and 24% (8 cases, and 2 with no value); Tauc gap 22% low and 29% (27 cases). Over amorphous materials of all sorts, they were 1% high and 2% for 50 bond lengths, and 1% high and 13% for 53 coordination numbers. Between like materials the Tauc gap did no better than predicting no change. There were too few cases to judge dielectric constant κ. No formation energy or thermal conductivity was compared.", "properties": {"density": {"bar": "met", "least_change_taken_as_resolved": "10%"}, "Young's modulus": {"bar": "missed, with an error in a change of 20%, against a bar of 13% and 44% for predicting no change", "least_change_taken_as_resolved": "22%"}, "refractive index": {"bar": "missed, with an error in a change of 11%, against a bar of 3.5% and 22% for predicting no change", "least_change_taken_as_resolved": "13%"}, "mean bond length": {"bar": "missed, with an error in a change of 2.7% among films, against a bar of 2% and 22% for predicting no change", "least_change_taken_as_resolved": "4%"}, "mean coordination number": {"bar": "missed, with an error in a change of 13% (15% among films), against a bar of 10% and 69% for predicting no change", "least_change_taken_as_resolved": "17%"}}, "failed": {"Tauc gap, between like materials": "an error in a change of 29%, against a bar of 9% and 24% for predicting no change"}}, "atoms_in_the_cell": {"Ge": 33, "S": 31, "Se": 7, "Te": 29}, "density_g_per_cm3": 4.168, "youngs_modulus_gpa": 18.086, "mean_coordination": 2.66, "mean_bond_length_angstrom": 2.426, "formation_energy_ev_per_atom": -0.13, "bulk_modulus_gpa": 13.58, "shear_modulus_gpa": 7.076, "failures": [], "structure_from_the_learned_potential": {"cubic_cell_side_angstrom": 14.457, "positions_angstrom": {"Ge": [[13.53, 2.886, 8.024], [2.506, 2.57, 6.573], [6.724, 8.521, 10.271], [8.776, 9.457, 1.275], [9.934, 11.944, 3.401], [11.216, 12.268, 6.019], [4.2, 10.785, 5.919], [2.416, 7.798, 12.027], [6.173, 3.666, 2.767], [8.977, 10.442, 8.14], [14.219, 9.244, 11.951], [4.411, 12.865, 3.031], [0.681, 10.848, 6.334], [6.13, 2.603, 6.016], [12.126, 14.243, 1.724], [0.67, 7.543, 7.127], [4.733, 1.081, 0.483], [13.99, 2.925, 2.218], [4.855, 13.882, 6.615], [10.909, 14.115, 10.364], [12.907, 7.492, 9.116], [12.419, 0.632, 7.97], [6.192, 11.873, 14.355], [7.533, 12.201, 10.775], [3.009, 9.59, 0.723], [4.772, 0.772, 12.451], [0.26, 10.961, 0.615], [12.626, 0.805, 13.946], [14.439, 4.775, 5.049], [10.106, 5.823, 2.192], [6.636, 8.417, 6.689], [7.83, 5.483, 5.107], [1.655, 0.61, 13.283]], "S": [[5.022, 8.792, 5.196], [11.049, 11.284, 8.005], [5.255, 2.088, 4.039], [9.412, 13.263, 5.135], [8.223, 10.511, 3.169], [13.086, 14.109, 9.89], [12.793, 4.324, 6.504], [6.55, 0.737, 7.185], [8.342, 10.885, 14.135], [7.553, 12.118, 8.519], [8.221, 3.349, 5.674], [1.789, 9.763, 11.176], [0.455, 6.476, 9.101], [7.188, 6.303, 7.079], [13.239, 10.654, 13.408], [2.433, 11.339, 4.763], [6.067, 5.691, 3.731], [11.626, 10.828, 4.353], [5.753, 12.374, 5.114], [8.493, 9.552, 6.183], [2.254, 11.42, 14.17], [10.301, 12.947, 1.444], [9.647, 6.451, 4.395], [14.184, 13.998, 12.943], [5.512, 9.007, 8.47], [12.745, 9.403, 10.292], [3.041, 13.9, 11.955], [1.58, 6.232, 5.608], [10.196, 0.616, 8.47], [1.257, 2.598, 8.445], [1.995, 9.249, 7.443]], "Se": [[1.33, 2.892, 4.527], [2.935, 0.364, 5.652], [13.076, 13.708, 6.149], [9.064, 8.781, 9.86], [4.027, 7.951, 13.771], [0.26, 7.059, 12.763], [12.847, 8.12, 6.825]], "Te": [[11.288, 8.674, 1.6], [6.875, 0.237, 11.035], [10.069, 11.918, 11.475], [0.888, 8.852, 2.005], [10.254, 0.892, 12.664], [13.264, 5.453, 2.858], [5.766, 10.498, 11.694], [4.003, 12.082, 8.419], [9.794, 3.656, 12.494], [14.183, 12.806, 2.397], [11.768, 1.772, 3.271], [8.59, 3.13, 1.884], [1.7, 3.145, 12.574], [4.484, 3.703, 0.835], [11.544, 7.248, 13.694], [7.632, 7.052, 0.987], [3.439, 6.321, 10.16], [2.406, 0.304, 1.322], [8.854, 7.043, 12.948], [4.465, 4.168, 7.191], [4.298, 3.001, 11.291], [7.358, 3.454, 13.804], [5.189, 10.351, 1.981], [11.062, 5.775, 9.788], [6.589, 14.114, 1.704], [6.052, 6.129, 11.124], [13.319, 3.265, 14.049], [1.392, 12.671, 8.333], [12.789, 3.726, 10.385]]}}, "structure_relaxed_by_dft": {"cubic_cell_side_angstrom": 14.494, "positions_angstrom": {"Ge": [[13.65, 2.883, 8.066], [2.583, 2.502, 6.535], [6.755, 8.634, 10.147], [8.756, 9.571, 1.358], [9.921, 11.986, 3.511], [11.244, 12.319, 6.119], [4.246, 10.4, 6.092], [2.416, 7.859, 11.997], [6.148, 3.563, 2.779], [9.042, 10.481, 8.185], [14.21, 9.262, 11.926], [4.003, 12.575, 3.498], [0.781, 10.944, 6.376], [6.203, 2.445, 5.973], [12.11, 14.266, 1.792], [0.708, 7.611, 7.129], [4.727, 0.982, 0.392], [14.049, 2.897, 2.262], [4.888, 13.79, 6.771], [10.959, 14.177, 10.417], [12.921, 7.503, 9.068], [12.519, 0.654, 8.054], [6.104, 11.987, 14.477], [7.542, 12.298, 10.827], [3.006, 9.652, 0.686], [4.658, 0.78, 12.397], [0.223, 11.009, 0.528], [12.541, 0.801, 14.039], [0.097, 4.779, 5.055], [9.959, 5.825, 2.131], [6.748, 8.369, 6.6], [7.774, 5.42, 5.123], [1.583, 0.651, 13.365]], "S": [[5.39, 8.616, 4.903], [11.127, 11.33, 8.103], [5.343, 1.88, 3.993], [9.425, 13.305, 5.258], [8.228, 10.537, 3.299], [13.144, 14.178, 9.998], [12.918, 4.262, 6.474], [6.634, 0.65, 7.206], [8.296, 11.067, 14.307], [7.647, 12.19, 8.578], [8.259, 3.279, 5.598], [1.721, 9.8, 11.119], [0.451, 6.537, 9.101], [7.298, 6.259, 7.132], [13.221, 10.692, 13.367], [2.535, 10.993, 4.563], [5.972, 5.557, 3.777], [11.663, 10.907, 4.429], [5.713, 12.378, 5.185], [8.661, 9.534, 6.245], [2.231, 11.451, 14.122], [10.264, 12.994, 1.545], [9.55, 6.434, 4.342], [14.141, 14.052, 13.069], [5.605, 9.184, 8.321], [12.655, 9.354, 10.334], [2.864, 14.018, 11.897], [1.667, 6.262, 5.656], [10.285, 0.664, 8.516], [1.348, 2.674, 8.425], [2.074, 9.3, 7.482]], "Se": [[1.461, 2.916, 4.463], [3.019, 0.294, 5.698], [13.118, 13.761, 6.213], [9.129, 8.77, 9.846], [4.044, 8.049, 13.726], [0.256, 7.09, 12.732], [12.931, 8.213, 6.778]], "Te": [[11.285, 8.812, 1.624], [6.835, 0.301, 11.042], [10.067, 12.028, 11.626], [0.834, 8.862, 1.86], [10.125, 0.893, 12.68], [13.357, 5.455, 2.908], [5.884, 10.51, 11.775], [3.996, 12.464, 8.858], [9.811, 3.639, 12.379], [14.155, 12.765, 2.398], [11.832, 1.754, 3.357], [8.612, 3.202, 1.855], [1.586, 3.202, 12.708], [4.536, 3.622, 0.778], [11.505, 7.239, 13.827], [7.616, 7.16, 0.984], [3.542, 6.449, 10.114], [2.412, 0.232, 1.309], [8.885, 7.502, 13.025], [4.567, 4.028, 7.202], [4.184, 3.07, 11.341], [7.393, 3.631, 13.813], [5.134, 10.372, 2.03], [11.103, 5.702, 9.617], [6.765, 14.242, 1.381], [6.115, 6.253, 11.067], [13.237, 3.273, 14.168], [1.362, 12.788, 8.298], [12.925, 3.829, 10.416]]}}, "run_times": ["melt and quench on a learned NEP in LAMMPS, and an anneal on PET-MAD-S 1.6, 6 runs (100 atoms): 1,180 to 1,646 s each on 4 vCPUs (AMD EPYC, Intel Xeon).", "r²SCAN+rVV10 relaxation in VASP, 6 runs (100 atoms): 766 to 3,924 s each on 16 vCPUs (AMD EPYC, Intel Xeon).", "r²SCAN response to a field in VASP, 4 runs (100 atoms): 1,751 to 3,353 s each on 16 vCPUs (AMD EPYC, Intel Xeon).", "r²SCAN+rVV10 force constants in VASP, 3 runs (100 atoms): 588 to 945 s each on 16 vCPUs (AMD EPYC, Intel Xeon).", "r²SCAN+rVV10 elastic constants in VASP, 6 runs (100 atoms): 1,063 to 2,094 s each on 16 vCPUs (AMD EPYC, Intel Xeon).", "HSE06 levels in VASP, 4 runs (100 atoms): 194 to 252 s each on 16 vCPUs (AMD EPYC).", "r²SCAN optical spectrum in VASP, 4 runs (100 atoms): 437 to 1,415 s each on 16 vCPUs (AMD EPYC, Intel Xeon)."]}